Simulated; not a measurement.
{"title": "On bare MgO(100), Al(CH₃)₃ converts the oxide: one Mg atom leaves with CH₃ ligands, and the rest of the reagent stays", "sort": "conversion", "process": "A model of a step in thermal atomic layer etching. Materials and reagents are varied systematically, so this pair needn't be a known or workable etch.", "surface": "bare MgO(100). The reacting atom is one of the top Mg atoms, chosen for its low coordination. It starts with 5 O as neighbours.", "notation": "Each energy is that of its equation's right side less the left, so it's negative where energy is released. What isn't in square brackets is a gas.", "series": [{"series": "On oxides, Al(CH₃)₃ converts the oxide: a metal atom leaves with CH₃ ligands, and the rest of the reagent stays", "what_changes": "the surface", "here": "bare MgO(100)"}, {"series": "On the (100) face of a rock-salt oxide, Al(CH₃)₃ converts the oxide: a metal atom leaves with CH₃ ligands, and the rest of the reagent stays", "what_changes": "the compound", "here": "MgO"}, {"series": "On bare MgO(100), a reagent converts the oxide: one Mg atom leaves with CH₃ ligands, and the rest of the reagent stays", "what_changes": "the reagent", "here": "Al(CH₃)₃"}, {"series": "On bare MgO(100), M(CH₃)₃ converts the oxide: one Mg atom leaves with CH₃ ligands, and the rest of the reagent stays", "what_changes": "the central atom M", "here": "Al"}], "method": {"slab": "The slab was cut from the bulk crystal, with 3 planes, of which the lowest is held. Its back is bare and relaxed. For this record DFT relaxed all but the 32 held atoms of the slab's 96 (Mg₄₈O₄₈), in a periodic cell of 11.87 by 11.87 Å at 90° (1.41 nm²) that is 25 Å high.", "dft": "Plane-wave PAW DFT in our DFT code, with a cutoff of 570 eV (around which the plane waves fade out), the Γ point alone, Gaussian smearing of 0.02 eV and a dipole correction. Each gas is one molecule in a box, at the same cutoff. Structures were converged on r²SCAN+rVV10's own forces, to 0.03 eV/Å unless a doubt says otherwise, by our optimiser, in which a learned potential only chooses the next point. Each energy is then a single point with a search for lower electronic states, magnetic ones included. The values in HSE06-D3(BJ), rev-vdW-DF2, RPBE and ωB97M-V are such single points on r²SCAN+rVV10's structures, and not those methods' own minima or saddles. RPBE has no dispersion term, so can put a state that dispersion binds, as it does a large adsorbed molecule, far too high.", "search": "Each changed surface was searched with the potential PET-MAD-S 1.6, learned from r²SCAN without spin, with D3(BJ) added, in 432 relaxations from random starts, short hot dynamics, ligands placed anew and hops of anions. Only forms in which every ligand is whole and bonded to some metal atom or the new centre, and no other metal atom has moved by over 1.6 Å, were counted. Those counts include a deeper search, from new starts and with more moves of anions, for the surface with 1 Al in place of its Mg atom, and 1 CH₃ adsorbed. Molecules' shapes and spins were searched with the learned potential OrbMol-v2. DFT relaxed the lowest one or few of each, and its own lowest is given. A lower form may exist."}, "known_errors": ["This sort of step hasn't been checked against measurements on surfaces.", "A search with twice the effort and another seed led DFT to a form of one of the changed surfaces over 0.1 eV lower in 11 of 46 repeated cases (by up to 1.33 eV). Those repeats were made without any deeper search. On halides, slabs with 1.5 to 2.1 times the atoms changed 12 cases' energies by 0.076 eV on average (2.1% of their mean size), and by at most 0.22. VASP, on the same structures and where it found the same total moments, changed 26 cases' energies by 0.035 eV on average (1.3% of their mean size), and by at most 0.18. A finer k-mesh changed 24 cases' energies by 0.007 eV on average (0.2% of their mean size), and by at most 0.08.", "With two or more ligands on the atom, one search alone can miss a far lower form. ", "Molecules and crystals passed our check of the changes between like cases, against measured or tabulated enthalpies, which include the vibrations that these energies lack. r²SCAN+rVV10's mean errors, with their shares of the enthalpies' mean size, were 0.17 eV (5%) for 19 sublimations of halides, 0.10 eV (9%) for 13 gaseous dimers and adducts, 0.31 eV (33%) for 9 gas reactions that each exchange two to four F for Cl (half of it from InF₃ alone) and 0.33 eV (35%) for 4 reactions that form gaseous acetylacetonates. In the first two groups its values mostly lie above the enthalpies. On r²SCAN+rVV10's structures the four shares were 4, 8, 50 and 52% in HSE06-D3(BJ); 11, 10, 39 and 46% in rev-vdW-DF2; 43, 42, 41 and 53% in RPBE; 4, 5, 35 and 24% in ωB97M-V.", "Energies are electronic ones, extrapolated to no smearing, with no zero-point, thermal or entropy terms and no spin–orbit coupling. They hold for this slab and coverage, and the slab's size wasn't varied for this case.", "These are differences between minima. No barrier was calculated, nor any decomposition of the ligands, and each gas is the one written molecule, though some would condense or form larger ones.", "A conversion counts from the free reagent and the bare surface, so it includes the binding of all that stays. The merely adsorbed reagent may lie far lower, so a negative value doesn't show that the oxide is etched."], "values": [{"quantity": "energy of the conversion", "definition": "[the starting surface] + Al(CH₃)₃ → [the surface with 1 Al in place of its Mg atom, and 1 CH₃ adsorbed] + Mg(CH₃)₂", "eV": {"r²SCAN+rVV10": 1.16, "HSE06-D3(BJ)": 1.12, "rev-vdW-DF2": 1.04, "RPBE": 1.19, "ωB97M-V": 1.02}, "agreement": "The 4 methods with dispersion agree on the sign, and span 0.14 eV, or 12% of r²SCAN+rVV10's value. RPBE, without dispersion, has the same sign as r²SCAN+rVV10."}], "states": {"about": "All of these are r²SCAN+rVV10's, unless a key names another method. An atom's number is its place in the cell, and a bonded neighbour is any atom within about 1.3 times the sum of the covalent radii. A slab's gap and edges are those of the whole thin slab at its k-points, surface states and underside included, so they aren't the material's own. Where a molecule has no bound empty level, its LUMO is a state of its box. The dipole is the whole cell's, and is positive where its positive end is on top. Numbers differ from state to state. Positions are those of the reacting atom, its ligands and their bonded neighbours, or of the atoms around a vacancy, with the vacuum along +z.", "each": [{"state": "the starting surface", "formula": "Mg₄₈O₄₈", "bonded_neighbours_Å": {"Mg74": "O58 2.08, O90 2.10, O89 2.10, O85 2.10, O86 2.10"}, "bonds_that_tie_it_to_the_surface_Å": {"Mg74": [2.08, 2.1, 2.1, 2.1, 2.1]}, "bader_charges_e": {"Mg74": 1.74}, "gap_eV": {"r²SCAN+rVV10": 4.09, "HSE06-D3(BJ)": 4.89}, "band_edges_from_the_vacuum_eV": {"r²SCAN+rVV10": {"highest_filled": -5.45, "lowest_empty": -1.36}, "HSE06-D3(BJ)": {"highest_filled": -6.1, "lowest_empty": -1.22}}, "dipole_e_Å": 0.0, "positions_Å": "O58 5.91 2.96 8.12; Mg74 5.91 2.96 10.20; O85 4.43 1.48 10.24; O86 4.43 4.44 10.24; O89 7.40 1.48 10.24; O90 7.40 4.44 10.24"}, {"state": "Al(CH₃)₃", "formula": "AlC₃H₉", "bonded_neighbours_Å": {"Al1": "C2 1.95, C10 1.95, C6 1.95"}, "bader_charges_e": {"Al1": 2.35, "C10": -0.75}}, {"state": "the surface with 1 Al in place of its Mg atom, and 1 CH₃ adsorbed", "formula": "AlMg₄₇CH₃O₄₈", "bonded_neighbours_Å": {"Al96": "C97 2.01, O85 2.03, O89 2.03, O84 2.03, O88 2.03, O58 2.30"}, "bonds_that_tie_it_to_the_surface_Å": {"Al96": [2.03, 2.03, 2.03, 2.03, 2.3]}, "ligands'_bonds_to_metal_atoms_Å": ["CH₃: C97–Al96 2.01"], "bader_charges_e": {"Al96": 2.53, "C97": -0.62, "sum over the ligands": -0.82}, "gap_eV": {"r²SCAN+rVV10": 3.29, "HSE06-D3(BJ)": 4.0}, "band_edges_from_the_vacuum_eV": {"r²SCAN+rVV10": {"highest_filled": -5.08, "lowest_empty": -1.8}, "HSE06-D3(BJ)": {"highest_filled": -5.67, "lowest_empty": -1.67}}, "dipole_e_Å": -0.39, "positions_Å": "O58 5.91 2.96 8.15; O84 4.49 1.54 10.19; O85 4.49 4.38 10.18; O88 7.33 1.54 10.19; O89 7.34 4.38 10.18; Al96 5.91 2.96 10.45; C97 5.92 3.01 12.46; H98 6.80 2.54 12.90; H99 5.90 4.04 12.85; H100 5.05 2.51 12.91"}, {"state": "Mg(CH₃)₂", "formula": "MgC₂H₆", "bonded_neighbours_Å": {"Mg1": "C2 2.08, C6 2.08"}, "bader_charges_e": {"Mg1": 1.57, "C2": -0.69, "C6": -0.69}, "homo_lumo_gap_eV": {"r²SCAN+rVV10": 4.71, "HSE06-D3(BJ)": 5.1}, "positions_Å": "Mg1 9.11 8.09 8.20; C2 7.41 7.04 7.58; H3 7.35 6.05 8.03; H4 6.49 7.56 7.84; H5 7.39 6.89 6.49; C6 10.80 9.13 8.82; H7 11.34 9.58 7.98; H8 10.56 9.94 9.51; H9 11.52 8.48 9.34"}]}, "run_times": ["r²SCAN+rVV10 relaxation in our DFT code, with the learned potential PET-MAD choosing the steps, 2 runs (96 to 100 atoms): 31 to 55 s each on 16 vCPUs (AMD EPYC, Intel Xeon).", "r²SCAN+rVV10 single point in our DFT code, with a search for lower electronic states, 2 runs (96 to 100 atoms): 44 to 169 s each on 16 vCPUs (AMD EPYC, Intel Xeon).", "search for low forms with the learned potential PET-MAD and D3(BJ), 4 runs (97 to 100 atoms): 974 to 1,869 s each on 16 vCPUs (AMD EPYC).", "search for low forms with the learned potential PET-MAD and D3(BJ) (96 atoms): 1,757 s on 32 vCPUs (AMD EPYC).", "rev-vdW-DF2 single point in our DFT code, with a search for lower electronic states, 2 runs (96 to 100 atoms): 24 to 385 s each on 16 vCPUs (AMD EPYC, Intel Xeon).", "RPBE single point in our DFT code, with a search for lower electronic states, 2 runs (96 to 100 atoms): 19 to 278 s each on 16 vCPUs (AMD EPYC, Intel Xeon).", "HSE06-D3(BJ) single point in our DFT code, with a search for lower electronic states (96 atoms): 13 s on one H100.", "ωB97M-V single point in our DFT code, with a search for lower electronic states (96 atoms): 21 s on one H200.", "search for a molecule's low forms with the learned potential OrbMol-v2, 2 runs (9 to 13 atoms): 12 to 18 s each on 8 vCPUs (AMD EPYC).", "r²SCAN+rVV10 relaxation of a molecule in our DFT code, with the learned potential OrbMol-v2 choosing the steps, 2 runs (9 to 13 atoms): 20 s each on 16 vCPUs (AMD EPYC).", "r²SCAN+rVV10 single point of a molecule in our DFT code, with a search for lower electronic states, 2 runs (9 to 13 atoms): 50 to 62 s each on 8 vCPUs (AMD EPYC).", "rev-vdW-DF2 single point of a molecule in our DFT code, with a search for lower electronic states, 2 runs (9 to 13 atoms): 33 to 58 s each on 8 vCPUs (AMD EPYC).", "RPBE single point of a molecule in our DFT code, with a search for lower electronic states, 2 runs (9 to 13 atoms): 19 to 25 s each on 8 vCPUs (AMD EPYC).", "HSE06-D3(BJ) single point of a molecule in our DFT code, with a search for lower electronic states, 2 runs (9 to 13 atoms): 41 to 60 s each on 8 vCPUs (AMD EPYC).", "a run of our DFT code that needed more memory, 2 runs (9 to 13 atoms): 31 to 91 s each on 8 vCPUs (AMD EPYC).", "ωB97M-V single point of a molecule in our DFT code, with a search for lower electronic states, 2 runs (9 to 13 atoms): 19 to 20 s each on one H200.", "HSE06-D3(BJ) single point in our DFT code, with a search for lower electronic states (100 atoms): 302 s on 16 vCPUs (Intel Xeon).", "ωB97M-V single point in our DFT code, with a search for lower electronic states (100 atoms): 1,210 s on 16 vCPUs (Intel Xeon)."]}